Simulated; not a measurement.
{"formula": "Cu2TiS3", "space_group": "Cmc2_1", "property": "effective masses", "method": {"name": "r²SCAN without spin–orbit coupling or phonons, as the bare bands' conductivity masses, averaged over each edge's carriers at 300 K", "program": "The DFT code and BoltzTraP2 26.3.1"}, "notes": ["A carrier's mass is the harmonic mean over directions.", "The distance to the next band is the least at one k-point, among the states within 0.1 eV of the edge.", "Coordinates of k are in the reciprocal axes of the conventional cell.", "The remaining notes are on the crystal's structure and ground state.", "r²SCAN puts Cu's and Ag's filled d levels too high, so such a compound's gap is typically 0.6 to 1.1 eV too narrow, and can close."], "caution": "Some of these results are doubtful; see the notes after them.", "values": {"electron_mass_mₑ": 1.1, "electron_masses_by_direction_mₑ": {"along c": 0.9, "along a": 1.2, "along b": 1.3}, "electron_density_of_states_mass_mₑ": 1.0, "effective_density_of_conduction_states_at_300_K_per_cm3": 2.7e+19, "conduction_bottom_at": "zone-boundary point k = (1, 0, 0)", "distance_to_the_next_conduction_band_eV": 0.54, "hole_mass_mₑ": 0.78, "hole_masses_by_direction_mₑ": {"along a": 0.5, "along b": 1.1, "along c": 1.1}, "hole_density_of_states_mass_mₑ": 1.3, "effective_density_of_valence_states_at_300_K_per_cm3": 3.5e+19, "valence_top_at": "near k = (0, 0.65, 0)", "distance_to_the_next_valence_band_eV": 0.42}, "structure": {"cell": {"a": 10.96, "b": 6.468, "c": 6.284}, "sites": [["Cu", "8b", 0.1684, 0.1668, 0], ["Ti", "4a", 0, 0.3378, 0.4685], ["S", "4a", 0, 0.3209, 0.8414], ["S", "8b", 0.1665, 0.1626, 0.3608]], "relaxed_in": "r²SCAN", "starting_structure": "a calculated one from the Alexandria database"}, "ground_state": {"method": "r²SCAN", "program": "dft", "energy_above_hull_meV_per_atom": 48, "magnetic_order": "none"}, "notes_on_the_results": {"notes": ["The gap of these bands, 0.30 eV, is well under HSE06's with spin–orbit coupling, 0.92, so their edges may be other states than the real ones, or have other shapes.", "The remaining notes are on the crystal's structure and ground state.", "Another structure of this formula, one built by analogy with a form of Cu₂TiTe₃, in space group C2/m, lies 28 meV per atom below the crystal."], "on_the_method": {"known_error": "These bands' gap is far from HSE06's, which our tests don't cover, and a light band's mass can then be off by a factor of two or more."}}, "run_times": {"this_property": ["r²SCAN single point with band energies, 3 runs (12 atoms, 5×5×5 k-mesh): from 15 s (bands at 1 k-point) to 24 s (bands at 51 k-points) on 4 vCPUs (AMD EPYC), summing to 59 s.", "r²SCAN single point with band energies, 4 runs (12 atoms, 5×5×5 k-mesh): from 17 s (bands at 254 k-points) to 24 s (bands at 320 k-points) on 16 vCPUs (AMD EPYC), summing to 80 s.", "BoltzTraP2, band interpolation and Boltzmann transport (12 atoms, 3 bands, 518 irreducible k-points): 16 s on 4 vCPUs (AMD EPYC).", "Together these used 26 vCPU-minutes."]}}